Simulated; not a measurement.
{"formula": "AsF5", "space_group": "I4/m", "property": "point defect", "of": {"defect": "F vacancy", "site": ["F", "8h", 0.0713, 0.2632, 0]}, "method": {"name": "r²SCAN+rVV10 supercell at one k-point, searched from several starting structures in PBEsol, corrected for its size, and set against HSE06's band edges", "program": "VASP 6.6.1, with our DFT code for the band edges and the permittivity, and pydefect 0.10.1 for the correction", "known_error": "Seven anion vacancies' levels were 0.6 eV from measured ones on average; formation energies were 0.5 eV off for Schottky and Frenkel pairs, nearly all in halides, and a like calculation of neutral oxygen vacancies was 0.8 eV off."}, "notes": ["The remaining notes are on the crystal's structure and ground state.", "The gap of a halide in r²SCAN+rVV10 is typically 25 to 35% too narrow, by our tests."], "caution": "Some of these results are doubtful; see the notes after them.", "values": {"host_band_gap_eV": 6.72, "stable_charges": [1, 0, -1], "transition_levels": [{"charges": "+1/0", "above_valence_band_eV": 4.26, "below_conduction_band_eV": 2.46}, {"charges": "0/-1", "above_valence_band_eV": 4.52, "below_conduction_band_eV": 2.2}], "formation_energy_with_fermi_level_at_valence_band_top_eV": {"+1": -2.77, "0": 1.49, "-1": 6.01}, "formation_energy_with_fermi_level_in_mid_gap_eV": 0.59, "growth_for_these_energies": {"favours_the_defect": "most", "chemical_potentials_from_elements_at_0_K_eV": {"F": -1.94}, "in_equilibrium_with": ["solid As₂F₈ (structure by analogy)"]}, "opposite_growth": {"chemical_potentials_from_elements_at_0_K_eV": {"F": -1.09}, "in_equilibrium_with": ["F₂ gas at 1000 K and 1 bar"], "adds_to_formation_energy_eV": 0.85}, "unpaired_electrons": {"+1": 0, "0": 1, "-1": 0}, "capture_of_a_carrier": {"charge_before": 0, "captures": "hole", "zero_phonon_line_eV": 4.26, "relaxation_energy_eV": 2.99, "mean_phonon_energy_meV": 42, "huang_rhys_factor": 71.1, "classical_barrier_to_nonradiative_capture_eV": 0.13, "emission_peak_if_radiative_eV": 1.27, "emission_width_at_300_K_eV": 1.02}}, "structure": {"cell": {"a": 6.21, "c": 3.782}, "sites": [["As", "2a", 0, 0, 0], ["F", "2b", 0, 0, 0.5], ["F", "8h", 0.0713, 0.2632, 0]], "relaxed_in": "r²SCAN+rVV10", "starting_structure": "a calculated one from the Alexandria database"}, "ground_state": {"method": "r²SCAN+rVV10", "program": "our DFT code", "energy_above_hull_meV_per_atom": 25, "magnetic_order": "none"}, "notes_on_the_results": {"notes": ["By its imaginary polar vibration the perfect crystal would distort at 0 K, and these numbers are for the undistorted form.", "Charges from +1 to −1 were calculated, in a supercell of 60 atoms whose images lie 9.6 Å apart. There, at one mean-value k-point, away from Γ, VASP relaxed six defect structures with PBEsol, and then, with r²SCAN+rVV10, the best at each charge that the defect held. A relaxation stops, often at its first step in the second functional, once it is predicted to gain under 4 meV more in the first or 8 meV in the second, and that gain is counted. One that runs out of steps may have up to 50 meV left. The size correction (after Kumagai and Oba) uses a static permittivity taken as 3 to over 200 by axis. In our DFT code's perturbation theory with r²SCAN a polar vibration is imaginary, at 101i cm⁻¹, so the crystal has no static permittivity of its own, and that vibration is taken as real and very soft.", "Aligned by the mean electrostatic potential, HSE06's valence-band top lies 1.20 eV below r²SCAN+rVV10's, and its conduction-band bottom 0.55 eV above r²SCAN+rVV10's, whose gap is 4.98 eV with the supercell's settings. Unless it is said below, a deep level stays put while those edges move, so its depth changes by that edge's shift.", "At a charge of +1, its nearest As (at first 1.69 Å away) moves about 0.4 Å outwards. At a charge of 0, with one unpaired electron and 87% of the atoms' spin on one As and two F, its nearest As (at first 1.69 Å away) moves about 0.1 Å outwards. At a charge of −1, its nearest As (at first 1.69 Å away) moves about 0.25 Å inwards.", "At a charge of 0 the defect can capture a hole from the valence-band top, which frees 4.26 eV. The atoms then move, by 5.2 amu^½ Å in mass-weighted distance, and give 2.99 eV to phonons, so the emission peaks at 1.27 eV. Of that relaxation, 0.74 eV is the correction for the cell's size, mostly for the ions' polarisation beyond it. The motion and its forces are only those within the cell. By the forces that set off that motion, the phonons' mean energy is 42 meV, and so the Huang–Rhys factor is 71. That makes the band 0.84 eV wide at half its height in the cold, and 1.02 eV at 300 K. The two states' parabolas cross 0.13 eV up, which is the classical barrier to capture without light. Any error in HSE06's gap passes into these energies. Stiff modes rule the phonons' mean energy, so the Huang–Rhys factor is a lower bound. In our tests in GaN, this method's emission peaks were 0.15 to 0.9 eV too low.", "It didn't settle on every site, so a lower one may have been missed.", "F₂ is taken as no richer than at 1000 K and 1 bar, and all else is at 0 K. With the Fermi level less than 2.77 eV above the valence-band top, or less than 0.71 eV below the conduction-band bottom, its energy is below zero, so it would form until it had pushed the Fermi level back.", "HSE06 often makes so wide a gap too narrow, by a few tenths of an eV or, in the widest, by over 2 eV, so levels may lie further from one edge or both than is given, and one just inside the true gap may be missed. The edges' error also passes into the formation energies of charged states, and of those with a shallow or localised carrier.", "The remaining notes are on the crystal's structure and ground state.", "The crystal lies 25 meV per atom above another structure of this formula, a measured one (COD 1540289) in space group P6_3/mmc, made of separate AsF₅ molecules."]}, "run_times": {"this_property": ["Our DFT code, r²SCAN single point, 2 runs (6 atoms): 4 s (160 k-points) and 8 s (500 k-points) on 4 vCPUs (Intel Xeon).", "Our DFT code, r²SCAN single point with band energies, 3 runs (6 atoms): from 5 s (160 k-points, bands at 16 k-points) to 9 s (160 k-points, bands at 113 k-points) on 4 vCPUs (Intel Xeon), summing to 22 s.", "Our DFT code, HSE06 single point with band energies (6 atoms, 81 k-points, bands at 1 k-point): 7 s on 16 vCPUs (AMD EPYC).", "Our DFT code, r²SCAN DFPT Γ-point phonons, permittivity and Born charges with their ground state (6 atoms, 160 k-points, further k-points of its own for the field's response): 10 s on 16 vCPUs (AMD EPYC).", "pydefect, finite-size charge corrections, 7 runs: 2 to 8 s each on 4 vCPUs, summing to 31 s.", "Its runs, timed or not, include those on the perfect crystal, and any on an element, but not those behind its hull of competing phases."]}}